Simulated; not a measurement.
{"material": "amorphous Si₁O₀.₄₄N₁.₀₄ on Si", "family": "amorphous insulators on silicon, germanium and other cubic channels", "design": {"channel": "Si", "host": "Si", "guest": null, "share": 0.4, "nitrogen": 0.7}, "what": "one periodic stack of amorphous Si₁O₀.₄₄N₁.₀₄ and Si(001), with two interfaces", "formula": "N70O29Si147", "method": "A stack is periodic, with two abrupt interfaces on Si(001), and has no native oxide, interlayer, hydrogen or fixed charge. The insulator has just enough extra anions to take the electrons of the faces' cut bonds. The insulator was melted and quenched between the faces by the learned potential PET-MAD, with every mass set to 25 u, under restraints that keep the channel whole, its back bonds free of anions, the anions apart and the film unpolarised. Then r²SCAN relaxed it for up to about eight steps at one k-point, with the channel's inner planes held, and lined up the two sides by the potentials at their atoms. The insulator's edges are medians over 5 cells of the glass alone, which PET-MAD quenched and r²SCAN relaxed. They are from PBE0 with 1/ε∞ of exact exchange, in one snapshot of PET-MAD's zero-point and 300 K vibrations. The channel's edges are HSE06's at r²SCAN's lattice, with the valence edge raised as spin–orbit coupling raises r²SCAN's. The code is our DFT code, but for the channel's lattice and spin–orbit shift and the glass's ε∞, which are VASP's.", "check_against_measurements": {"summary": "This method failed its check, against internal photoemission from one group on 12 channels and photoemission from seven groups on silicon. Between channels, a change in the insulator's conduction edge over the channel's valence edge was 0.68 eV off (root mean square), where 0.5 was allowed and predicting no change gives 0.70. A change of insulator was 0.69 eV off for electrons, against 0.64, and 0.87 for holes, against 0.92. Without silica, both were about twice as far off as predicting no change. Against internal photoemission, the conduction edges of insulators other than silica lay 0.5 eV too low on silicon, on average, and 0.5 eV too high on germanium. Barriers for holes were 0.7 eV too high on average, and Al₂O₃'s and HfO₂'s on silicon 0.9 to 2.3 eV too high. Nine of the alloy channels weren't compared, SiGe among them. The channel's gap, which the barrier for electrons subtracts, is unchecked, as are the density, the permittivity and the bonds.", "properties": {}}, "caveats": ["The potential feels no long-range field, and it sets where the ions near the interface end up, and so the interface's dipole. Melting eight pairs again in r²SCAN moved their mean barriers by up to 0.7 eV, and the standard errors leave that out.", "A stack has a gap if r²SCAN gives it over 0.3 eV at its one k-point. The others are averaged in, and the mean is unsound if they are the majority.", "By our own rule, a cell is partly crystallised if its cations' strongest Bragg peak is over half a perfect crystal's. Glassy ones have 0.15 to 0.4 of it, and some lie between.", "The hybrid's gaps of these glasses can miss those of real films by about 2 eV either way. Silica's is 9.9 eV against a measured 8.9 (Afanas'ev and Stesmans, 2000)."], "against_photoemission": "This very pair wasn't compared. In the check's Si₀.₅₇Hf₀.₄₃O₁.₂₆N₀.₄₉ on Si, the insulator's conduction edge over the channel's valence edge is 0.38 eV above one group's measured value, and the barrier for holes is 0.60 eV above one group's measured value. Nitrogen moves the valence edge, and this design may miss by another amount.", "this_stack": {"electron_barrier_ev": 1.245, "hole_barrier_ev": 3.426, "r2scan_gap_at_one_k_point_ev": 0.405}, "mean_of_all_stacks": {"electron_barrier_ev": null, "hole_barrier_ev": null, "percent_with_a_gap": 20.0}, "partly_crystallised": false, "strongest_bragg_peak_of_the_cations": 0.187, "mean_atom_of_the_channel_faces": {"bonds_to_insulator_anions": 1.938, "bonds_to_insulator_cations": 0.312, "bonds_along_the_face": 0.0, "share_with_under_four_bonds": 0.062}, "largest_force_left_ev_angstrom": 0.062, "quench_ps": 13.8, "structure_from_learned_potential": {"lattice_angstrom": [[10.88, 0.0, 0.0], [0.0, 10.88, 0.0], [0.0, 0.0, 31.968]], "sites_fractional": [["Si", 0.9973, 0.9941, 0.4315], ["Si", 0.2868, 0.2965, 0.415], ["Si", 0.9848, 0.4993, 0.4408], ["Si", 0.2663, 0.7712, 0.4259], ["Si", 0.4863, 0.9755, 0.417], ["Si", 0.7751, 0.2831, 0.428], ["Si", 0.4795, 0.5076, 0.4208], ["Si", 0.779, 0.785, 0.4269], ["Si", 0.1109, 0.387, 0.3882], ["Si", 0.375, 0.1273, 0.3809], ["Si", 0.118, 0.8762, 0.3848], ["Si", 0.3605, 0.6295, 0.3789], ["Si", 0.6275, 0.3841, 0.3846], ["Si", 0.8802, 0.1291, 0.3875], ["Si", 0.631, 0.8684, 0.379], ["Si", 0.8853, 0.6292, 0.3884], ["Si", 0.0017, 0.2511, 0.3426], ["Si", 0.2441, 0.0, 0.3411], ["Si", 0.0012, 0.7488, 0.3413], ["Si", 0.2407, 0.497, 0.3402], ["Si", 0.5059, 0.2547, 0.3407], ["Si", 0.7538, 0.0064, 0.3413], ["Si", 0.4992, 0.7463, 0.3388], ["Si", 0.7551, 0.5079, 0.3426], ["Si", 0.125, 0.125, 0.2978], ["Si", 0.375, 0.375, 0.2978], ["Si", 0.125, 0.625, 0.2978], ["Si", 0.375, 0.875, 0.2978], ["Si", 0.625, 0.125, 0.2978], ["Si", 0.875, 0.375, 0.2978], ["Si", 0.625, 0.625, 0.2978], ["Si", 0.875, 0.875, 0.2978], ["Si", 0.0, 0.0, 0.2552], ["Si", 0.25, 0.25, 0.2552], ["Si", 0.0, 0.5, 0.2552], ["Si", 0.25, 0.75, 0.2552], ["Si", 0.5, 0.0, 0.2552], ["Si", 0.75, 0.25, 0.2552], ["Si", 0.5, 0.5, 0.2552], ["Si", 0.75, 0.75, 0.2552], ["Si", 0.125, 0.375, 0.2127], ["Si", 0.375, 0.125, 0.2127], ["Si", 0.125, 0.875, 0.2127], ["Si", 0.375, 0.625, 0.2127], ["Si", 0.625, 0.375, 0.2127], ["Si", 0.875, 0.125, 0.2127], ["Si", 0.625, 0.875, 0.2127], ["Si", 0.875, 0.625, 0.2127], ["Si", 0.0, 0.25, 0.1702], ["Si", 0.25, 0.0, 0.1702], ["Si", 0.0, 0.75, 0.1702], ["Si", 0.25, 0.5, 0.1702], ["Si", 0.5, 0.25, 0.1702], ["Si", 0.75, 0.0, 0.1702], ["Si", 0.5, 0.75, 0.1702], ["Si", 0.75, 0.5, 0.1702], ["Si", 0.125, 0.125, 0.1276], ["Si", 0.375, 0.375, 0.1276], ["Si", 0.125, 0.625, 0.1276], ["Si", 0.375, 0.875, 0.1276], ["Si", 0.625, 0.125, 0.1276], ["Si", 0.875, 0.375, 0.1276], ["Si", 0.625, 0.625, 0.1276], ["Si", 0.875, 0.875, 0.1276], ["Si", 0.0033, 0.9991, 0.0807], ["Si", 0.2442, 0.2506, 0.0867], ["Si", 0.0007, 0.5002, 0.0836], ["Si", 0.247, 0.7445, 0.084], ["Si", 0.5037, 0.001, 0.0897], ["Si", 0.7509, 0.2454, 0.0811], ["Si", 0.5004, 0.4976, 0.0827], ["Si", 0.7603, 0.7396, 0.0864], ["Si", 0.121, 0.3692, 0.042], ["Si", 0.3762, 0.1229, 0.0506], ["Si", 0.126, 0.8626, 0.0375], ["Si", 0.367, 0.6185, 0.0404], ["Si", 0.614, 0.3622, 0.0378], ["Si", 0.8784, 0.1211, 0.0346], ["Si", 0.6299, 0.8717, 0.0529], ["Si", 0.877, 0.6192, 0.0378], ["Si", 0.9863, 0.2741, 0.9912], ["Si", 0.2959, 0.9713, 0.0076], ["Si", 0.9752, 0.7627, 0.9894], ["Si", 0.2648, 0.4639, 0.9978], ["Si", 0.4533, 0.2512, 0.9976], ["Si", 0.7582, 0.9595, 0.0022], ["Si", 0.4945, 0.7686, 0.01], ["Si", 0.758, 0.4759, 0.9982], ["Si", 0.3496, 0.1074, 0.7803], ["N", 0.7591, 0.3222, 0.8939], ["N", 0.4136, 0.7494, 0.8544], ["N", 0.6223, 0.9684, 0.776], ["Si", 0.2597, 0.2034, 0.586], ["O", 0.5139, 0.6268, 0.4496], ["O", 0.5866, 0.0592, 0.4442], ["O", 0.8318, 0.2491, 0.5808], ["Si", 0.2809, 0.6535, 0.6044], ["Si", 0.1309, 0.656, 0.5106], ["N", 0.9794, 0.4583, 0.905], ["N", 0.3811, 0.9722, 0.8106], ["O", 0.6968, 0.0042, 0.512], ["O", 0.0371, 0.1141, 0.6871], ["N", 0.4623, 0.6212, 0.925], ["Si", 0.9766, 0.9955, 0.711], ["Si", 0.4374, 0.3805, 0.7937], ["Si", 0.9637, 0.418, 0.7845], ["Si", 0.1604, 0.0453, 0.5086], ["Si", 0.791, 0.1598, 0.6191], ["N", 0.6473, 0.6534, 0.5541], ["Si", 0.9221, 0.5785, 0.6369], ["Si", 0.1336, 0.6433, 0.7722], ["N", 0.8162, 0.4799, 0.6159], ["N", 0.4852, 0.2766, 0.8876], ["Si", 0.6093, 0.6445, 0.937], ["Si", 0.8799, 0.3862, 0.5777], ["N", 0.1665, 0.3472, 0.8613], ["Si", 0.1341, 0.4616, 0.5889], ["N", 0.0907, 0.5119, 0.7996], ["N", 0.7174, 0.2124, 0.7562], ["Si", 0.3827, 0.0844, 0.5356], ["N", 0.1053, 0.057, 0.4617], ["N", 0.1415, 0.1407, 0.6129], ["O", 0.4192, 0.6901, 0.5935], ["Si", 0.9768, 0.8873, 0.791], ["Si", 0.7026, 0.9616, 0.5655], ["N", 0.8365, 0.8842, 0.5508], ["Si", 0.1609, 0.1102, 0.9326], ["Si", 0.7747, 0.5846, 0.5736], ["N", 0.2409, 0.7459, 0.6468], ["N", 0.2285, 0.1663, 0.749], ["O", 0.6437, 0.5082, 0.7099], ["Si", 0.338, 0.3796, 0.6419], ["O", 0.6411, 0.5018, 0.4872], ["Si", 0.381, 0.9001, 0.8667], ["N", 0.9584, 0.1758, 0.8705], ["N", 0.0195, 0.0171, 0.7627], ["N", 0.8318, 0.4809, 0.7548], ["N", 0.4294, 0.6173, 0.7031], ["N", 0.4819, 0.7576, 0.5141], ["N", 0.6664, 0.9687, 0.9566], ["Si", 0.0968, 0.5705, 0.9219], ["N", 0.4447, 0.8693, 0.7244], ["O", 0.0283, 0.3796, 0.5675], ["Si", 0.0175, 0.7203, 0.7121], ["Si", 0.402, 0.9942, 0.6956], ["Si", 0.7567, 0.4108, 0.4934], ["N", 0.7095, 0.2547, 0.4792], ["N", 0.6863, 0.742, 0.7257], ["N", 0.1914, 0.5954, 0.5642], ["Si", 0.3484, 0.6786, 0.8978], ["N", 0.4813, 0.3912, 0.6555], ["Si", 0.7633, 0.8726, 0.9293], ["N", 0.0363, 0.8619, 0.6892], ["Si", 0.7681, 0.5922, 0.7199], ["O", 0.8303, 0.9521, 0.8918], ["N", 0.0709, 0.8888, 0.6044], ["N", 0.3854, 0.8759, 0.4409], ["Si", 0.6266, 0.2594, 0.8785], ["N", 0.5638, 0.8962, 0.5809], ["N", 0.2615, 0.3578, 0.595], ["N", 0.8493, 0.3567, 0.8163], ["O", 0.286, 0.5351, 0.6436], ["N", 0.3022, 0.9616, 0.518], ["Si", 0.5121, 0.9863, 0.9517], ["N", 0.695, 0.165, 0.8402], ["Si", 0.0476, 0.3115, 0.8963], ["Si", 0.3418, 0.2465, 0.7211], ["N", 0.271, 0.8301, 0.904], ["Si", 0.0369, 0.0395, 0.5935], ["N", 0.3554, 0.3549, 0.9799], ["O", 0.8288, 0.8695, 0.7869], ["N", 0.046, 0.7216, 0.9376], ["N", 0.0713, 0.2375, 0.9436], ["N", 0.4753, 0.1387, 0.9595], ["N", 0.7669, 0.2184, 0.6662], ["N", 0.8667, 0.3707, 0.9761], ["Si", 0.7983, 0.8767, 0.4979], ["Si", 0.5229, 0.0316, 0.609], ["O", 0.5932, 0.3953, 0.7983], ["O", 0.5019, 0.0115, 0.6581], ["O", 0.2286, 0.0558, 0.9722], ["N", 0.2527, 0.9944, 0.6716], ["O", 0.6073, 0.7021, 0.9846], ["O", 0.1541, 0.1308, 0.8217], ["Si", 0.6, 0.6526, 0.4941], ["Si", 0.1753, 0.1348, 0.666], ["Si", 0.5186, 0.727, 0.7275], ["O", 0.0597, 0.5143, 0.6316], ["Si", 0.424, 0.1509, 0.9091], ["N", 0.2085, 0.5905, 0.883], ["N", 0.7213, 0.5276, 0.9462], ["N", 0.8927, 0.6823, 0.5961], ["Si", 0.737, 0.8842, 0.7473], ["N", 0.8159, 0.4667, 0.5381], ["O", 0.4988, 0.1428, 0.5124], ["Si", 0.8327, 0.2479, 0.8528], ["O", 0.0391, 0.7644, 0.5301], ["N", 0.1548, 0.6323, 0.7177], ["Si", 0.2791, 0.6385, 0.6852], ["N", 0.0603, 0.5543, 0.4808], ["O", 0.0493, 0.0479, 0.5429], ["O", 0.2513, 0.7038, 0.7942], ["N", 0.2696, 0.263, 0.6737], ["N", 0.2701, 0.1453, 0.8949], ["Si", 0.3603, 0.8307, 0.4924], ["O", 0.0208, 0.2853, 0.7672], ["O", 0.0061, 0.9219, 0.8395], ["O", 0.9038, 0.059, 0.6148], ["N", 0.7195, 0.7531, 0.477], ["N", 0.8604, 0.4025, 0.4515], ["N", 0.4216, 0.8926, 0.9839], ["Si", 0.6641, 0.1096, 0.7921], ["O", 0.3831, 0.3919, 0.4372], ["Si", 0.7334, 0.372, 0.7791], ["N", 0.0172, 0.7492, 0.7666], ["N", 0.4344, 0.1139, 0.7316], ["N", 0.0688, 0.9868, 0.9161], ["N", 0.8992, 0.6321, 0.6886], ["N", 0.3977, 0.1134, 0.5878], ["Si", 0.6262, 0.1259, 0.4869], ["N", 0.3596, 0.5029, 0.818], ["Si", 0.5275, 0.7496, 0.5646], ["N", 0.8766, 0.9014, 0.4523], ["Si", 0.8297, 0.4282, 0.9271], ["Si", 0.1539, 0.8744, 0.6518], ["N", 0.4202, 0.376, 0.7394], ["N", 0.4698, 0.9945, 0.898], ["N", 0.5006, 0.7285, 0.7812], ["Si", 0.4991, 0.4671, 0.6997], ["N", 0.3727, 0.2397, 0.8121], ["N", 0.8576, 0.8586, 0.9738], ["Si", 0.2494, 0.2199, 0.8482], ["Si", 0.9606, 0.0137, 0.8783], ["Si", 0.9647, 0.8019, 0.5727], ["O", 0.6945, 0.7514, 0.911], ["Si", 0.4787, 0.8889, 0.7781], ["Si", 0.0945, 0.155, 0.7748], ["N", 0.6699, 0.0837, 0.597], ["N", 0.8107, 0.995, 0.7141], ["Si", 0.2063, 0.4892, 0.8408], ["N", 0.2397, 0.7346, 0.4797], ["Si", 0.1281, 0.8434, 0.9191], ["Si", 0.3894, 0.664, 0.8112], ["O", 0.1668, 0.5222, 0.9631], ["O", 0.2499, 0.1732, 0.5327], ["Si", 0.7575, 0.145, 0.7089]]}, "structure_after_r2scan": {"lattice_angstrom": [[10.88, 0.0, 0.0], [0.0, 10.88, 0.0], [0.0, 0.0, 31.968]], "sites_fractional": [["Si", 0.9978, 0.9969, 0.43], ["Si", 0.2898, 0.3001, 0.4141], ["Si", 0.985, 0.5034, 0.4393], ["Si", 0.2665, 0.7735, 0.4247], ["Si", 0.4869, 0.9781, 0.4165], ["Si", 0.7754, 0.2874, 0.4275], ["Si", 0.4812, 0.5098, 0.4195], ["Si", 0.7781, 0.7876, 0.4262], ["Si", 0.1111, 0.3871, 0.3883], ["Si", 0.3754, 0.1288, 0.3808], ["Si", 0.1178, 0.8775, 0.3844], ["Si", 0.3607, 0.6313, 0.3783], ["Si", 0.6287, 0.3856, 0.3843], ["Si", 0.8798, 0.1326, 0.3877], ["Si", 0.631, 0.8708, 0.3789], ["Si", 0.8847, 0.6327, 0.3885], ["Si", 0.0024, 0.2518, 0.3421], ["Si", 0.245, 0.0005, 0.3408], ["Si", 0.0017, 0.7499, 0.3408], ["Si", 0.2419, 0.4972, 0.3399], ["Si", 0.5067, 0.2566, 0.3404], ["Si", 0.7549, 0.0074, 0.3411], ["Si", 0.5003, 0.7477, 0.3385], ["Si", 0.7562, 0.5089, 0.3421], ["Si", 0.125, 0.125, 0.2978], ["Si", 0.375, 0.375, 0.2978], ["Si", 0.125, 0.625, 0.2978], ["Si", 0.375, 0.875, 0.2978], ["Si", 0.625, 0.125, 0.2978], ["Si", 0.875, 0.375, 0.2978], ["Si", 0.625, 0.625, 0.2978], ["Si", 0.875, 0.875, 0.2978], ["Si", 0.0, 0.0, 0.2552], ["Si", 0.25, 0.25, 0.2552], ["Si", 0.0, 0.5, 0.2552], ["Si", 0.25, 0.75, 0.2552], ["Si", 0.5, 0.0, 0.2552], ["Si", 0.75, 0.25, 0.2552], ["Si", 0.5, 0.5, 0.2552], ["Si", 0.75, 0.75, 0.2552], ["Si", 0.125, 0.375, 0.2127], ["Si", 0.375, 0.125, 0.2127], ["Si", 0.125, 0.875, 0.2127], ["Si", 0.375, 0.625, 0.2127], ["Si", 0.625, 0.375, 0.2127], ["Si", 0.875, 0.125, 0.2127], ["Si", 0.625, 0.875, 0.2127], ["Si", 0.875, 0.625, 0.2127], ["Si", 0.0, 0.25, 0.1702], ["Si", 0.25, 0.0, 0.1702], ["Si", 0.0, 0.75, 0.1702], ["Si", 0.25, 0.5, 0.1702], ["Si", 0.5, 0.25, 0.1702], ["Si", 0.75, 0.0, 0.1702], ["Si", 0.5, 0.75, 0.1702], ["Si", 0.75, 0.5, 0.1702], ["Si", 0.125, 0.125, 0.1276], ["Si", 0.375, 0.375, 0.1276], ["Si", 0.125, 0.625, 0.1276], ["Si", 0.375, 0.875, 0.1276], ["Si", 0.625, 0.125, 0.1276], ["Si", 0.875, 0.375, 0.1276], ["Si", 0.625, 0.625, 0.1276], ["Si", 0.875, 0.875, 0.1276], ["Si", 0.0034, 0.9984, 0.081], ["Si", 0.2445, 0.25, 0.0868], ["Si", 0.0009, 0.4992, 0.0839], ["Si", 0.2478, 0.7435, 0.0839], ["Si", 0.5037, 0.0011, 0.0898], ["Si", 0.7512, 0.2464, 0.0813], ["Si", 0.5004, 0.4978, 0.0827], ["Si", 0.7604, 0.7403, 0.0866], ["Si", 0.1209, 0.3688, 0.042], ["Si", 0.3761, 0.1223, 0.0504], ["Si", 0.1257, 0.8621, 0.0375], ["Si", 0.367, 0.6181, 0.04], ["Si", 0.6141, 0.3619, 0.0377], ["Si", 0.878, 0.1204, 0.0346], ["Si", 0.6307, 0.8725, 0.053], ["Si", 0.8772, 0.6187, 0.0379], ["Si", 0.9868, 0.2732, 0.9922], ["Si", 0.2947, 0.9716, 0.0081], ["Si", 0.9753, 0.7619, 0.9901], ["Si", 0.2648, 0.4627, 0.9986], ["Si", 0.4542, 0.2511, 0.9983], ["Si", 0.7586, 0.96, 0.0026], ["Si", 0.4954, 0.7686, 0.0109], ["Si", 0.7594, 0.4751, 0.9992], ["Si", 0.3492, 0.1088, 0.7798], ["N", 0.7608, 0.322, 0.8941], ["N", 0.4132, 0.7487, 0.8539], ["N", 0.6235, 0.97, 0.7747], ["Si", 0.2604, 0.2067, 0.5844], ["O", 0.5166, 0.6287, 0.4484], ["O", 0.5861, 0.0602, 0.4447], ["O", 0.8313, 0.2536, 0.5802], ["Si", 0.2813, 0.6576, 0.6036], ["Si", 0.1299, 0.6598, 0.5086], ["N", 0.9809, 0.4577, 0.9053], ["N", 0.3817, 0.9733, 0.8095], ["O", 0.6984, 0.0107, 0.5117], ["O", 0.0394, 0.1169, 0.6866], ["N", 0.465, 0.6174, 0.9232], ["Si", 0.9778, 0.9982, 0.71], ["Si", 0.4381, 0.3816, 0.7932], ["Si", 0.9636, 0.4194, 0.7843], ["Si", 0.1613, 0.0456, 0.5073], ["Si", 0.792, 0.1634, 0.6181], ["N", 0.6482, 0.6584, 0.5552], ["Si", 0.924, 0.5817, 0.6361], ["Si", 0.1342, 0.6449, 0.772], ["N", 0.8177, 0.484, 0.6154], ["N", 0.4866, 0.2733, 0.8863], ["Si", 0.6109, 0.6428, 0.9371], ["Si", 0.8799, 0.3902, 0.5768], ["N", 0.1668, 0.3477, 0.8606], ["Si", 0.1351, 0.4658, 0.5882], ["N", 0.0901, 0.5141, 0.7995], ["N", 0.7191, 0.2138, 0.7561], ["Si", 0.3834, 0.0867, 0.5348], ["N", 0.1059, 0.0583, 0.461], ["N", 0.1433, 0.1444, 0.6121], ["O", 0.4194, 0.6985, 0.5944], ["Si", 0.9776, 0.8898, 0.7904], ["Si", 0.7032, 0.9661, 0.5641], ["N", 0.8376, 0.8881, 0.5502], ["Si", 0.1617, 0.1105, 0.9325], ["Si", 0.7758, 0.5888, 0.5732], ["N", 0.2388, 0.7467, 0.6467], ["N", 0.2295, 0.1687, 0.7482], ["O", 0.6442, 0.5098, 0.7093], ["Si", 0.338, 0.382, 0.641], ["O", 0.6391, 0.5051, 0.4889], ["Si", 0.3812, 0.8983, 0.8674], ["N", 0.9598, 0.1763, 0.8704], ["N", 0.0195, 0.0201, 0.762], ["N", 0.8314, 0.483, 0.7545], ["N", 0.4298, 0.6186, 0.7024], ["N", 0.4803, 0.7564, 0.5138], ["N", 0.6665, 0.968, 0.9569], ["Si", 0.0985, 0.5702, 0.9222], ["N", 0.4468, 0.8718, 0.7231], ["O", 0.0288, 0.3822, 0.5681], ["Si", 0.019, 0.7226, 0.7116], ["Si", 0.4034, 0.997, 0.6944], ["Si", 0.7567, 0.4156, 0.4927], ["N", 0.7088, 0.2596, 0.4789], ["N", 0.6862, 0.7424, 0.7253], ["N", 0.1925, 0.5989, 0.564], ["Si", 0.3493, 0.6763, 0.8975], ["N", 0.481, 0.3927, 0.6551], ["Si", 0.7634, 0.8722, 0.9299], ["N", 0.0384, 0.8644, 0.6891], ["Si", 0.7692, 0.5937, 0.7192], ["O", 0.8318, 0.9514, 0.8922], ["N", 0.0713, 0.8929, 0.6041], ["N", 0.386, 0.8777, 0.4405], ["Si", 0.6291, 0.2555, 0.8798], ["N", 0.5628, 0.9017, 0.5792], ["N", 0.2622, 0.3611, 0.5944], ["N", 0.8495, 0.3575, 0.8158], ["O", 0.2878, 0.537, 0.6433], ["N", 0.3033, 0.9634, 0.5178], ["Si", 0.512, 0.9865, 0.9526], ["N", 0.6977, 0.1649, 0.8402], ["Si", 0.0501, 0.3125, 0.8967], ["Si", 0.3431, 0.2485, 0.7201], ["N", 0.2717, 0.8285, 0.9039], ["Si", 0.0385, 0.0436, 0.5925], ["N", 0.3569, 0.355, 0.9807], ["O", 0.8305, 0.8705, 0.7849], ["N", 0.0481, 0.7205, 0.9384], ["N", 0.0719, 0.2372, 0.9437], ["N", 0.4771, 0.1396, 0.9593], ["N", 0.767, 0.2216, 0.6656], ["N", 0.8686, 0.3713, 0.9766], ["Si", 0.8005, 0.8787, 0.497], ["Si", 0.5238, 0.0355, 0.6078], ["O", 0.5942, 0.3986, 0.7972], ["O", 0.5033, 0.0147, 0.657], ["O", 0.2301, 0.0558, 0.9717], ["N", 0.2535, 0.997, 0.6709], ["O", 0.6046, 0.7008, 0.9843], ["O", 0.1579, 0.1316, 0.8206], ["Si", 0.5996, 0.6558, 0.4929], ["Si", 0.1767, 0.1378, 0.6648], ["Si", 0.5183, 0.7287, 0.7265], ["O", 0.0616, 0.5183, 0.6314], ["Si", 0.4246, 0.1502, 0.9092], ["N", 0.2098, 0.5895, 0.8828], ["N", 0.7228, 0.527, 0.9468], ["N", 0.8942, 0.687, 0.5963], ["Si", 0.7372, 0.8864, 0.746], ["N", 0.8168, 0.4716, 0.5378], ["O", 0.4997, 0.1469, 0.5125], ["Si", 0.8347, 0.2494, 0.8528], ["O", 0.0407, 0.7678, 0.53], ["N", 0.1561, 0.6338, 0.7176], ["Si", 0.2793, 0.64, 0.6846], ["N", 0.0569, 0.557, 0.4808], ["O", 0.0516, 0.0509, 0.5422], ["O", 0.2515, 0.7048, 0.7941], ["N", 0.2693, 0.2668, 0.6732], ["N", 0.2705, 0.1465, 0.8945], ["Si", 0.3606, 0.8322, 0.4914], ["O", 0.0223, 0.2875, 0.7669], ["O", 0.0044, 0.9241, 0.8388], ["O", 0.9064, 0.0645, 0.6145], ["N", 0.7192, 0.7565, 0.477], ["N", 0.8595, 0.4072, 0.4511], ["N", 0.4215, 0.8932, 0.9849], ["Si", 0.6692, 0.1092, 0.7921], ["O", 0.3845, 0.3951, 0.4371], ["Si", 0.7341, 0.3731, 0.7787], ["N", 0.0201, 0.7523, 0.7662], ["N", 0.4341, 0.1153, 0.7307], ["N", 0.071, 0.9868, 0.9155], ["N", 0.9005, 0.6337, 0.6883], ["N", 0.3981, 0.1172, 0.5872], ["Si", 0.6261, 0.1308, 0.4862], ["N", 0.3599, 0.5039, 0.8173], ["Si", 0.5279, 0.753, 0.564], ["N", 0.8773, 0.9033, 0.4516], ["Si", 0.8315, 0.4283, 0.9279], ["Si", 0.1545, 0.8775, 0.6509], ["N", 0.4217, 0.3776, 0.7388], ["N", 0.4685, 0.9932, 0.8984], ["N", 0.4983, 0.7308, 0.7801], ["Si", 0.4997, 0.4684, 0.6989], ["N", 0.3728, 0.2418, 0.8114], ["N", 0.858, 0.8586, 0.9741], ["Si", 0.2512, 0.2213, 0.8479], ["Si", 0.9612, 0.0141, 0.8785], ["Si", 0.9652, 0.8058, 0.5721], ["O", 0.695, 0.7511, 0.9112], ["Si", 0.4793, 0.8915, 0.7769], ["Si", 0.0961, 0.1571, 0.774], ["N", 0.6715, 0.0861, 0.5968], ["N", 0.812, 0.9979, 0.7133], ["Si", 0.2064, 0.49, 0.8405], ["N", 0.2393, 0.7378, 0.4788], ["Si", 0.1298, 0.8435, 0.9205], ["Si", 0.3899, 0.6647, 0.8106], ["O", 0.17, 0.521, 0.9626], ["O", 0.251, 0.1766, 0.5316], ["Si", 0.7573, 0.1472, 0.7081]]}, "definitions": "The barrier for holes is the channel's valence edge less the insulator's, and that for electrons is the insulator's conduction edge less the channel's. By our own rule, the glass's valence edge passes over one filled level for every 20 anions, which in oxides usually puts it 0.2 to 0.7 eV under the highest, and with nitrogen can put it further. Its conduction edge passes over up to as many empty levels that are spread over fewer than ten atoms.", "notes_on_the_results": {"why_null": "Most of this design's stacks have no gap, so charge can cross their interfaces and pin the line-up. The mean barriers are left null, as are those of each stack with no gap."}, "run_times": ["r²SCAN and HSE06 on the channel's crystal in our DFT code (8 atoms): 26 s on 16 vCPUs (Intel Xeon).", "melt, quench and vibrations of the glass with PET-MAD, 6 runs (129 atoms): 2,822 to 3,154 s each on 4 vCPUs (AMD EPYC).", "r²SCAN relaxation of the glass in our DFT code, 5 runs (129 atoms): 83 to 142 s each on 16 vCPUs (AMD EPYC, Intel Xeon).", "levels of the glass in our DFT code, once with HSE06 and twice with dielectric-dependent PBE0, 5 runs (129 atoms): 141 to 441 s each on 16 vCPUs (AMD EPYC, Intel Xeon).", "r²SCAN relaxation of the glass in our DFT code, with no result: 363 s on 16 vCPUs (Intel Xeon).", "melt and quench of the insulator on the channel with PET-MAD, 10 runs (246 atoms): 837 to 1,538 s each on 16 vCPUs (AMD EPYC, Intel Xeon).", "r²SCAN relaxation of the stack in our DFT code, 10 runs (246 atoms): 117 to 325 s each on 16 vCPUs (AMD EPYC, Intel Xeon)."]}